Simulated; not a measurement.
{"formula": "BaNiPu2S4", "space_group": "Cmcm", "property": "electric field gradients and quadrupole couplings", "method": {"name": "r²SCAN", "program": "our DFT code", "known_error": "In our tests on 74 crystals, none a known magnet or with a U, 83 quadrupole couplings lay typically 10% from the measured ones, but small ones can be far off, and in four salts with nearly degenerate d orbitals Fe's Mössbauer splittings were mostly 1.6 to 3 times too large."}, "notes": ["The gradients are for atoms at rest. Vzz is the tensor's principal value of largest size. A coupling is the size of eQVzz/h, for the isotope's tabulated quadrupole moment Q (Stone, IAEA, INDC(NDS)-0833, 2021). A site's number counts its element's sites in the structure's order.", "Spin–orbit coupling is left out, which can move the gradients at and beside Pu. In our tests it moved some heavy elements' by next to nothing, and Bi's in Bi₂Se₃ by over half.", "The gradient at Ni is less sure than the known error says. In our repeats of gradients over 0.3 × 10²¹ V/m² that passed our other checks, our DFT code's and VASP's sizes differed by over a quarter at 17 of 48 sites of Ni and 12 of 44 of Ir, against 4% of all others.", "The gradients are those of the magnetic state, whose order, uneven filling of the orbitals or slight distortion can give a site a gradient or an asymmetry that the structure's symmetry forbids. Where it makes a site's atoms differ, the largest is given. An NQR line leaves out the hyperfine field of that order, which would split it.", "The remaining notes are on the crystal's structure and ground state.", "A partly filled 5f shell has several states in r²SCAN, and a calculation can end in one that is up to 0.1 eV per atom above the lowest, with another gap and another ranking of the magnetic orders. In our tests, r²SCAN's volumes for metals with moments on plutonium ran from 6% too small to 10% too large.", "The ground state's moments on plutonium are the spins alone, without the orbital moments that spin–orbit coupling brings. The real moments on plutonium, and their order, may be quite different, and in many such metals they vanish.", "DFT can miss strong correlation in the 5f bands of plutonium, so the real states at the Fermi level may be quite different.", "r²SCAN can give a metal moments that are too large, or that the real one lacks, and can choose the wrong order."], "caution": "Some of these results are doubtful; see the notes after them.", "values": {"sites": {"Ba": {"Vzz_1e21_V_per_m2": -5.47, "asymmetry": 0.81, "isotope": "137Ba", "quadrupole_coupling_size_MHz": 31.2, "highest_NQR_line_MHz": 17.2}, "Ni": {"Vzz_1e21_V_per_m2": -2.05, "asymmetry": 0.96, "isotope": "61Ni", "quadrupole_coupling_size_MHz": 8.05, "highest_NQR_line_MHz": 4.61}, "Pu": {"Vzz_1e21_V_per_m2": null}, "S1": {"Vzz_1e21_V_per_m2": 1.24, "asymmetry": 0.88, "Vzz_axis": "at 81° to its shortest bond (to Pu)", "isotope": "33S", "quadrupole_coupling_size_MHz": 2.08, "highest_NQR_line_MHz": 1.17}, "S2": {"Vzz_1e21_V_per_m2": 5.02, "asymmetry": 0.76, "Vzz_axis": "along a", "isotope": "33S", "quadrupole_coupling_size_MHz": 8.42, "highest_NQR_line_MHz": 4.6}, "S3": {"Vzz_1e21_V_per_m2": 2.59, "asymmetry": 0.13, "Vzz_axis": "at 14° to its shortest bond (to Ni)", "isotope": "33S", "quadrupole_coupling_size_MHz": 4.35, "highest_NQR_line_MHz": 2.18}}}, "structure": {"cell": {"a": 4.007, "b": 13.611, "c": 13.587}, "sites": [["Ba", "4c", 0, 0.1027, 0.25], ["Ni", "4c", 0, 0.8373, 0.25], ["Pu", "8f", 0, 0.3648, 0.0609], ["S", "4a", 0, 0, 0], ["S", "4c", 0, 0.4281, 0.25], ["S", "8f", 0, 0.265, 0.6194]], "relaxed_in": "r²SCAN", "starting_structure": "a calculated one from the Alexandria database"}, "ground_state": {"method": "r²SCAN", "program": "our DFT code", "energy_above_hull_meV_per_atom": 36, "magnetic_order": "antiferromagnetic"}, "notes_on_the_results": {"notes": ["In 10²¹ V/m², Vzz comes out as +9.68 (asymmetry 0.76) at Pu. That isn't given as a value, since the f shell may be partly filled, and this calculation can't be relied on for which of its orbitals are filled.", "By Löwdin's projections, S1's p orbital along the axis of Vzz holds 1.55 electrons, and the two across it 1.53 each on average; S2's p orbital along the axis of Vzz holds 1.50 electrons, and the two across it 1.55 each on average; S3's p orbital along the axis of Vzz holds 1.52 electrons, and the two across it 1.55 each on average. These counts move charge from anions to cations, so they compare only between sites with like neighbours, and to about 0.03 electron. In our tests an imbalance of under 0.2 electron followed the gradient poorly.", "At Ba and Ni, a coarser mesh of k-points may change the gradient by up to a quarter, or by 0.04 × 10²¹ V/m² where it is small.", "Where the asymmetry is near 1, Vzz's sign and axis say little.", "The remaining notes are on the crystal's structure and ground state.", "The ground state's bands, in r²SCAN, touch or overlap only slightly, and that functional can close a real gap.", "Spin–orbit coupling takes the ground state's density of states at the Fermi level from 0.11 to 0.04 per eV per atom."]}, "run_times": {"this_property": ["Our DFT code, r²SCAN single point with electric field gradients, 2 runs (32 atoms, spin-polarised): 90 s (90 k-points) and 1.9 min (144 k-points) on 16 vCPUs (AMD EPYC).", "Our DFT code, r²SCAN single point (32 atoms, 126 k-points, spin-polarised): 2.5 min on 16 vCPUs (AMD EPYC).", "Together these used 93 vCPU-minutes."]}}